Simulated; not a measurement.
{"material": "amorphous SiZnO₃ on 4H-SiC", "family": "amorphous insulators on GaN and silicon carbide", "design": {"channel": "4H-SiC", "host": "Si", "guest": "Zn", "share": 0.5, "nitrogen": 0}, "what": "one cell of amorphous SiZnO₃", "formula": "Zn25O75Si25", "method": "Quenched from the melt with the learned potential PET-MAD, which also gave the vibrations, and relaxed with its cell in r²SCAN (our DFT code). The gap with vibrations is from one snapshot, so its difference from the gap at rest is noisy. A gap is at Γ. It passes over one filled level for every 20 anions, and up to as many empty ones that are spread over fewer than ten atoms. The optical permittivity is from r²SCAN in VASP.", "check_against_measurements": {"summary": "Barriers for holes were compared with 18 photoemission values from three groups, mostly of simple oxides on GaN. A change of insulator within one group's values was 0.63 eV off, against 1.03 eV for predicting no change, but among the metal oxides alone it was hardly better than predicting no change. Barriers for electrons failed the same check (1.6 eV off, no better than no change), and oxynitrides, the interface's own dipole and the other properties are unchecked.", "properties": {"barrier for holes": {"bar": "missed, with an error in a change of 0.63 eV, where 0.5 was allowed and predicting no change gives 1.03", "least_change_taken_as_resolved": "0.65 eV"}}, "failed": {"barrier for electrons": "an error in a change of 1.63 eV, against a bar of 0.50 and 1.60 for predicting no change"}}, "known_limit": "Against 12 measured cases on GaN and SiC, ten of this method's conduction edges were within about 0.8 eV, as often high as low. MgO's was about 3 eV too low, and that of an oxide of Al and Ti 1.5 eV too high. So a change in the barrier for electrons between insulators was no better than predicting none.", "caveats": ["By our own rule, a cell is partly crystallised if its cations' strongest Bragg peak is over half a perfect crystal's. Glassy ones have 0.15 to 0.4 of it, and some lie between.", "The hybrid's gaps of these glasses can miss those of real films by about 2 eV either way. Silica's is 9.9 eV against a measured 8.9 (Afanas'ev and Stesmans, 2000), and MgO's barriers on GaN are 2.3 eV for holes and 0.1 for electrons, against a measured 1.2 and 2.8 (Supardan and colleagues, 2019)."], "quench_ps": 15.0, "partly_crystallised": false, "density_g_cm3": 3.313, "optical_permittivity_zz": 2.568, "gap_ev": {"r2scan": 3.532, "hse06": 4.817, "dielectric_dependent_pbe0": 7.013, "dielectric_dependent_pbe0_with_vibrations": 6.681}, "cations": {"Si": {"anions_around": 4.0, "median_bond_angstrom": 1.626}, "Zn": {"anions_around": 3.96, "median_bond_angstrom": 1.977}}, "largest_force_left_ev_angstrom": 0.058, "structure_from_learned_potential": {"lattice_angstrom": [[12.113, 0.0, 0.0], [0.0, 12.113, 0.0], [0.0, 0.0, 12.113]], "sites_fractional": [["O", 0.0162, 0.7302, 0.1137], ["O", 0.4283, 0.216, 0.4316], ["O", 0.6528, 0.8525, 0.4298], ["O", 0.4867, 0.7168, 0.6201], ["Si", 0.6539, 0.961, 0.7627], ["Zn", 0.8786, 0.3519, 0.4676], ["Si", 0.7223, 0.8533, 0.5471], ["Si", 0.4836, 0.7796, 0.1405], ["O", 0.4994, 0.3676, 0.0998], ["O", 0.8512, 0.8675, 0.5161], ["Zn", 0.2733, 0.5782, 0.8367], ["Zn", 0.551, 0.811, 0.8914], ["Zn", 0.422, 0.1589, 0.2803], ["O", 0.8472, 0.6737, 0.3996], ["O", 0.6306, 0.6379, 0.3581], ["O", 0.9884, 0.1221, 0.4948], ["O", 0.2061, 0.9018, 0.2314], ["Si", 0.2641, 0.4931, 0.0592], ["Si", 0.0951, 0.6312, 0.1705], ["Si", 0.3666, 0.6966, 0.6745], ["O", 0.8385, 0.3562, 0.8557], ["Zn", 0.6497, 0.0505, 0.159], ["Si", 0.6909, 0.5974, 0.8997], ["Si", 0.0401, 0.8447, 0.0447], ["O", 0.5467, 0.1712, 0.1775], ["Si", 0.2619, 0.789, 0.2764], ["Zn", 0.5013, 0.5521, 0.0101], ["Si", 0.688, 0.1086, 0.9455], ["O", 0.5582, 0.8594, 0.2218], ["O", 0.9184, 0.3175, 0.3217], ["O", 0.1913, 0.4963, 0.5432], ["O", 0.3517, 0.5335, 0.9618], ["O", 0.0606, 0.0846, 0.9282], ["Si", 0.0715, 0.1831, 0.8393], ["O", 0.3488, 0.5601, 0.6821], ["Zn", 0.3792, 0.9965, 0.7216], ["O", 0.6818, 0.9504, 0.6318], ["O", 0.3372, 0.28, 0.2134], ["Si", 0.4118, 0.3891, 0.2064], ["Zn", 0.8526, 0.66, 0.6704], ["O", 0.7993, 0.1074, 0.0144], ["O", 0.5526, 0.668, 0.1126], ["O", 0.1573, 0.9263, 0.5245], ["Si", 0.2696, 0.8613, 0.5212], ["Si", 0.924, 0.7653, 0.4602], ["Zn", 0.0887, 0.5924, 0.5982], ["Zn", 0.0025, 0.1942, 0.3369], ["O", 0.4523, 0.8392, 0.0197], ["Zn", 0.196, 0.0169, 0.9777], ["O", 0.6302, 0.2341, 0.9793], ["O", 0.9395, 0.6992, 0.8056], ["O", 0.2021, 0.1942, 0.8079], ["O", 0.3097, 0.0615, 0.3306], ["O", 0.3602, 0.1464, 0.6622], ["O", 0.716, 0.7324, 0.6063], ["O", 0.0362, 0.2953, 0.9014], ["O", 0.0928, 0.0752, 0.3034], ["O", 0.5951, 0.3382, 0.4813], ["Zn", 0.6113, 0.6377, 0.702], ["O", 0.0268, 0.5349, 0.2215], ["Zn", 0.7361, 0.3617, 0.9841], ["Si", 0.5182, 0.238, 0.0635], ["Zn", 0.4476, 0.0263, 0.9535], ["O", 0.7053, 0.8606, 0.8357], ["O", 0.761, 0.6756, 0.983], ["O", 0.5214, 0.947, 0.7893], ["O", 0.8838, 0.3725, 0.058], ["Si", 0.4694, 0.342, 0.4407], ["O", 0.3037, 0.8064, 0.4019], ["O", 0.7184, 0.9953, 0.2803], ["O", 0.1347, 0.6022, 0.777], ["O", 0.7449, 0.5785, 0.7803], ["O", 0.1687, 0.2029, 0.59], ["O", 0.1726, 0.6918, 0.263], ["Zn", 0.5614, 0.6616, 0.4904], ["O", 0.3554, 0.7308, 0.8044], ["O", 0.368, 0.7569, 0.2011], ["O", 0.4151, 0.1835, 0.9998], ["Zn", 0.0438, 0.9798, 0.4367], ["Si", 0.0062, 0.584, 0.8079], ["O", 0.9505, 0.8738, 0.9492], ["O", 0.7639, 0.7937, 0.2289], ["Si", 0.6765, 0.4296, 0.533], ["O", 0.9893, 0.5077, 0.9172], ["O", 0.9789, 0.3186, 0.5867], ["O", 0.7814, 0.546, 0.229], ["O", 0.1762, 0.5935, 0.0682], ["Zn", 0.3042, 0.822, 0.924], ["Si", 0.6738, 0.8709, 0.2952], ["Si", 0.2076, 0.035, 0.2461], ["O", 0.2139, 0.3754, 0.0331], ["Zn", 0.7185, 0.6617, 0.1377], ["Si", 0.7536, 0.5883, 0.353], ["Si", 0.258, 0.2264, 0.6897], ["Si", 0.2995, 0.4571, 0.6034], ["O", 0.9996, 0.942, 0.1324], ["O", 0.1658, 0.8545, 0.9996], ["O", 0.983, 0.7026, 0.5614], ["Zn", 0.8773, 0.3825, 0.705], ["Si", 0.0324, 0.1971, 0.5963], ["O", 0.7659, 0.3595, 0.599], ["O", 0.2255, 0.088, 0.1216], ["Zn", 0.2662, 0.2366, 0.0728], ["O", 0.394, 0.4198, 0.5176], ["O", 0.5692, 0.6551, 0.8679], ["O", 0.6475, 0.4899, 0.9688], ["O", 0.7611, 0.4791, 0.4348], ["O", 0.2862, 0.3574, 0.6935], ["Si", 0.9427, 0.3831, 0.9375], ["Zn", 0.9101, 0.4346, 0.2077], ["O", 0.3664, 0.9461, 0.5659], ["O", 0.6928, 0.0817, 0.8142], ["O", 0.4757, 0.4044, 0.3207], ["Zn", 0.3451, 0.0938, 0.4987], ["O", 0.3178, 0.9798, 0.8772], ["O", 0.0052, 0.158, 0.7247], ["Zn", 0.9147, 0.8486, 0.2312], ["Zn", 0.8379, 0.7855, 0.8908], ["Zn", 0.9309, 0.0286, 0.0061], ["O", 0.2687, 0.7529, 0.6043], ["O", 0.344, 0.4972, 0.1699], ["O", 0.6054, 0.5277, 0.5845], ["O", 0.9572, 0.5231, 0.6953], ["O", 0.9925, 0.836, 0.3691], ["O", 0.6007, 0.0246, 0.0054]]}, "structure_after_r2scan": {"lattice_angstrom": [[12.279, 0.109, 0.153], [0.109, 12.135, -0.073], [0.153, -0.073, 11.9]], "sites_fractional": [["O", 0.0171, 0.7318, 0.1131], ["O", 0.4374, 0.212, 0.4315], ["O", 0.6504, 0.8495, 0.4295], ["O", 0.4826, 0.7143, 0.6188], ["Si", 0.653, 0.9622, 0.763], ["Zn", 0.8784, 0.3474, 0.4668], ["Si", 0.7194, 0.85, 0.5459], ["Si", 0.4827, 0.7796, 0.141], ["O", 0.4967, 0.3707, 0.0984], ["O", 0.8474, 0.8633, 0.5162], ["Zn", 0.2679, 0.5804, 0.8436], ["Zn", 0.5546, 0.8119, 0.8935], ["Zn", 0.4278, 0.1574, 0.2774], ["O", 0.8452, 0.6753, 0.3932], ["O", 0.6324, 0.6372, 0.3535], ["O", 0.9908, 0.1205, 0.4959], ["O", 0.212, 0.9027, 0.23], ["Si", 0.2658, 0.4915, 0.0617], ["Si", 0.0948, 0.6338, 0.1714], ["Si", 0.3645, 0.6941, 0.6772], ["O", 0.8407, 0.3546, 0.8552], ["Zn", 0.6655, 0.0623, 0.1573], ["Si", 0.6922, 0.5968, 0.895], ["Si", 0.0382, 0.8469, 0.0447], ["O", 0.5532, 0.177, 0.1765], ["Si", 0.2617, 0.7879, 0.2761], ["Zn", 0.5006, 0.552, 0.0062], ["Si", 0.6862, 0.109, 0.945], ["O", 0.5533, 0.8566, 0.2257], ["O", 0.9252, 0.3164, 0.319], ["O", 0.1979, 0.4967, 0.539], ["O", 0.3536, 0.5304, 0.9623], ["O", 0.0562, 0.0895, 0.9352], ["Si", 0.0701, 0.1848, 0.8429], ["O", 0.3461, 0.5586, 0.6844], ["Zn", 0.3784, 0.9984, 0.7235], ["O", 0.6782, 0.9503, 0.6295], ["O", 0.3399, 0.2794, 0.2164], ["Si", 0.4095, 0.3897, 0.2094], ["Zn", 0.8517, 0.6597, 0.669], ["O", 0.7915, 0.1038, 0.0224], ["O", 0.5519, 0.6679, 0.1091], ["O", 0.1533, 0.9212, 0.5285], ["Si", 0.2669, 0.8592, 0.5254], ["Si", 0.9222, 0.7629, 0.4567], ["Zn", 0.0849, 0.5842, 0.5909], ["Zn", 0.0107, 0.195, 0.3394], ["O", 0.4531, 0.8427, 0.021], ["Zn", 0.1919, 0.019, 0.9761], ["O", 0.632, 0.2368, 0.9753], ["O", 0.9361, 0.6996, 0.8042], ["O", 0.1996, 0.1903, 0.8103], ["O", 0.3166, 0.0611, 0.329], ["O", 0.3592, 0.1479, 0.661], ["O", 0.7137, 0.7311, 0.6076], ["O", 0.038, 0.3009, 0.9026], ["O", 0.1015, 0.0754, 0.3059], ["O", 0.6011, 0.3367, 0.4747], ["Zn", 0.6098, 0.6365, 0.6982], ["O", 0.0265, 0.5401, 0.2257], ["Zn", 0.7355, 0.363, 0.9843], ["Si", 0.5203, 0.2411, 0.0618], ["Zn", 0.4488, 0.0267, 0.956], ["O", 0.7043, 0.8624, 0.8363], ["O", 0.7589, 0.6762, 0.9784], ["O", 0.5219, 0.9518, 0.792], ["O", 0.8804, 0.3718, 0.0604], ["Si", 0.475, 0.338, 0.4419], ["O", 0.3021, 0.8038, 0.4031], ["O", 0.7105, 0.996, 0.284], ["O", 0.1327, 0.6025, 0.7833], ["O", 0.747, 0.5731, 0.7731], ["O", 0.1676, 0.2022, 0.5906], ["O", 0.1712, 0.6949, 0.2628], ["Zn", 0.5575, 0.6601, 0.4863], ["O", 0.3542, 0.7273, 0.8102], ["O", 0.3671, 0.7519, 0.1987], ["O", 0.4203, 0.1853, 0.999], ["Zn", 0.0481, 0.9765, 0.4345], ["Si", 0.0053, 0.5854, 0.8093], ["O", 0.9489, 0.8758, 0.9499], ["O", 0.76, 0.7967, 0.2216], ["Si", 0.6774, 0.4287, 0.5289], ["O", 0.9806, 0.5109, 0.9198], ["O", 0.9796, 0.3181, 0.5858], ["O", 0.7844, 0.5461, 0.2229], ["O", 0.1765, 0.5919, 0.0673], ["Zn", 0.3058, 0.8257, 0.9282], ["Si", 0.6683, 0.8719, 0.293], ["Si", 0.2158, 0.0355, 0.2459], ["O", 0.2176, 0.3744, 0.035], ["Zn", 0.7145, 0.6608, 0.1356], ["Si", 0.7549, 0.5884, 0.3495], ["Si", 0.2549, 0.2261, 0.6901], ["Si", 0.2996, 0.4552, 0.6062], ["O", 0.9956, 0.9436, 0.1364], ["O", 0.1623, 0.8576, 0.9971], ["O", 0.9797, 0.6957, 0.5552], ["Zn", 0.8756, 0.3883, 0.703], ["Si", 0.0333, 0.1967, 0.5978], ["O", 0.7658, 0.3604, 0.5974], ["O", 0.2324, 0.0883, 0.1199], ["Zn", 0.272, 0.2362, 0.073], ["O", 0.3992, 0.4112, 0.5265], ["O", 0.5722, 0.6562, 0.8638], ["O", 0.6483, 0.4916, 0.9664], ["O", 0.7633, 0.4803, 0.432], ["O", 0.2772, 0.3575, 0.6971], ["Si", 0.9402, 0.3854, 0.938], ["Zn", 0.915, 0.4375, 0.2075], ["O", 0.3611, 0.9446, 0.5676], ["O", 0.6962, 0.0817, 0.8119], ["O", 0.4746, 0.4045, 0.3227], ["Zn", 0.3521, 0.0915, 0.4971], ["O", 0.3195, 0.9815, 0.8805], ["O", 0.0051, 0.1588, 0.7283], ["Zn", 0.908, 0.8471, 0.2311], ["Zn", 0.8366, 0.7896, 0.8934], ["Zn", 0.9278, 0.0308, 0.0111], ["O", 0.2681, 0.7529, 0.61], ["O", 0.3384, 0.4966, 0.1764], ["O", 0.6023, 0.5261, 0.5805], ["O", 0.9629, 0.5219, 0.6943], ["O", 0.9905, 0.8353, 0.3661], ["O", 0.6002, 0.027, 0.0057]]}, "run_times": ["r²SCAN and HSE06 on the channel's crystal in our DFT code (8 atoms): 8 s on 16 vCPUs (Intel Xeon).", "melt, quench and vibrations of the glass with PET-MAD, 6 runs (125 atoms): 3,108 to 3,259 s each on 4 vCPUs (AMD EPYC).", "r²SCAN relaxation of the glass in our DFT code, 6 runs (125 atoms): 172 to 608 s each on 16 vCPUs (AMD EPYC, Intel Xeon).", "levels of the glass in our DFT code, once with HSE06 and twice with dielectric-dependent PBE0, 6 runs (125 atoms): 510 to 662 s each on 16 vCPUs (AMD EPYC, Intel Xeon).", "melt and quench of the insulator on the channel with PET-MAD, 10 runs (295 atoms): 763 to 2,133 s each on 16 vCPUs (AMD EPYC, Intel Xeon).", "r²SCAN relaxation of the stack in our DFT code, 10 runs (391 atoms): 216 to 434 s each on 16 vCPUs (Intel Xeon)."]}